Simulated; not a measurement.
{"material": "amorphous Sr₀.₇Al₀.₃O₀.₈₄N₀.₂₁ on 4H-SiC", "family": "amorphous insulators on GaN and silicon carbide", "design": {"channel": "4H-SiC", "host": "Sr", "guest": "Al", "share": 0.3, "nitrogen": 0.2}, "what": "one periodic stack of amorphous Sr₀.₇Al₀.₃O₀.₈₄N₀.₂₁ and 4H-SiC(0001), with two interfaces", "formula": "Al15Sr35C120H24N13O50Si120", "method": "Quenched from the melt with the learned potential PET-MAD, and partly relaxed in r²SCAN with the channel's inner planes held. The barriers use this stack's line-up, HSE06 edges for the channel, and dielectric-dependent PBE0 edges for the vibrating glass. The channel is two mirrored halves, whose backs are capped with hydrogen and face each other across a gap.", "check_against_measurements": {"summary": "Barriers for holes were compared with 18 photoemission values from three groups, mostly of simple oxides on GaN. A change of insulator within one group's values was 0.63 eV off, against 1.03 eV for predicting no change, but among the metal oxides alone it was hardly better than predicting no change. Barriers for electrons failed the same check (1.6 eV off, no better than no change), and oxynitrides, the interface's own dipole and the other properties are unchecked.", "properties": {"barrier for holes": {"bar": "missed, with an error in a change of 0.63 eV, where 0.5 was allowed and predicting no change gives 1.03", "least_change_taken_as_resolved": "0.65 eV"}}, "failed": {"barrier for electrons": "an error in a change of 1.63 eV, against a bar of 0.50 and 1.60 for predicting no change"}}, "known_limit": "Against 12 measured cases on GaN and SiC, ten of this method's conduction edges were within about 0.8 eV, as often high as low. MgO's was about 3 eV too low, and that of an oxide of Al and Ti 1.5 eV too high. So a change in the barrier for electrons between insulators was no better than predicting none.", "caveats": ["By our own rule, a cell is partly crystallised if its cations' strongest Bragg peak is over half a perfect crystal's. Glassy ones have 0.15 to 0.4 of it, and some lie between.", "The hybrid's gaps of these glasses can miss those of real films by about 2 eV either way. Silica's is 9.9 eV against a measured 8.9 (Afanas'ev and Stesmans, 2000), and MgO's barriers on GaN are 2.3 eV for holes and 0.1 for electrons, against a measured 1.2 and 2.8 (Supardan and colleagues, 2019)."], "quench_ps": 13.8, "partly_crystallised": false, "strongest_bragg_peak_of_the_cations": 0.16, "barriers_ev": {"electrons": -0.361, "holes": 0.335}, "r2scan_gap_at_one_k_point_ev": 0.835, "largest_force_left_ev_angstrom": 0.481, "structure_from_learned_potential": {"lattice_angstrom": [[9.228, 5.328, 0.0], [-9.228, 5.328, 0.0], [0.0, 0.0, 49.37]], "sites_fractional": [["Si", 0.0021, 0.5053, 0.554], ["Si", 0.1652, 0.8358, 0.5552], ["Si", 0.9996, 0.002, 0.5576], ["Si", 0.1694, 0.3386, 0.557], ["Si", 0.3318, 0.6707, 0.5548], ["Si", 0.3355, 0.1689, 0.5565], ["Si", 0.5011, 0.5028, 0.5546], ["Si", 0.6645, 0.8351, 0.5538], ["Si", 0.5006, 0.0042, 0.5552], ["Si", 0.6673, 0.3384, 0.5546], ["Si", 0.8299, 0.6685, 0.5554], ["Si", 0.8348, 0.1721, 0.5572], ["C", 0.167, 0.6709, 0.5411], ["C", 0.3331, 0.0017, 0.5426], ["C", 0.1668, 0.1685, 0.5437], ["C", 0.3338, 0.5037, 0.5424], ["C", 0.4994, 0.8373, 0.5415], ["C", 0.4992, 0.3335, 0.5416], ["C", 0.6677, 0.671, 0.5412], ["C", 0.8342, 0.0038, 0.5433], ["C", 0.6676, 0.1708, 0.5429], ["C", 0.8337, 0.5038, 0.5419], ["C", 0.998, 0.8354, 0.5431], ["C", 0.0013, 0.3362, 0.5428], ["Si", 0.1669, 0.6675, 0.5038], ["Si", 0.3333, 0.0003, 0.5045], ["Si", 0.1665, 0.1669, 0.5052], ["Si", 0.3335, 0.5003, 0.5044], ["Si", 0.4996, 0.834, 0.5039], ["Si", 0.4994, 0.3335, 0.5041], ["Si", 0.6665, 0.6669, 0.5038], ["Si", 0.8341, 0.001, 0.5048], ["Si", 0.6669, 0.1673, 0.5045], ["Si", 0.8333, 0.5008, 0.5041], ["Si", 0.9992, 0.8337, 0.5047], ["Si", 0.0003, 0.3333, 0.5047], ["C", 0.1667, 0.5, 0.4914], ["C", 0.3333, 0.8333, 0.4914], ["C", 0.1667, 1.0, 0.4914], ["C", 0.3333, 0.3333, 0.4914], ["C", 0.5, 0.6667, 0.4914], ["C", 0.5, 0.1667, 0.4914], ["C", 0.6667, 0.5, 0.4914], ["C", 0.8333, 0.8333, 0.4914], ["C", 0.6667, 1.0, 0.4914], ["C", 0.8333, 0.3333, 0.4914], ["C", 0.0, 0.6667, 0.4914], ["C", 0.0, 0.1667, 0.4914], ["Si", 0.1667, 0.5, 0.4531], ["Si", 0.3333, 0.8333, 0.4531], ["Si", 0.1667, 1.0, 0.4531], ["Si", 0.3333, 0.3333, 0.4531], ["Si", 0.5, 0.6667, 0.4531], ["Si", 0.5, 0.1667, 0.4531], ["Si", 0.6667, 0.5, 0.4531], ["Si", 0.8333, 0.8333, 0.4531], ["Si", 0.6667, 1.0, 0.4531], ["Si", 0.8333, 0.3333, 0.4531], ["Si", 0.0, 0.6667, 0.4531], ["Si", 0.0, 0.1667, 0.4531], ["C", 0.1667, 0.6667, 0.4403], ["C", 0.3333, 0.0, 0.4403], ["C", 0.1667, 0.1667, 0.4403], ["C", 0.3333, 0.5, 0.4403], ["C", 0.5, 0.8333, 0.4403], ["C", 0.5, 0.3333, 0.4403], ["C", 0.6667, 0.6667, 0.4403], ["C", 0.8333, 0.0, 0.4403], ["C", 0.6667, 0.1667, 0.4403], ["C", 0.8333, 0.5, 0.4403], ["C", 0.0, 0.8333, 0.4403], ["C", 0.0, 0.3333, 0.4403], ["Si", 0.1667, 0.6667, 0.4021], ["Si", 0.3333, 0.0, 0.4021], ["Si", 0.1667, 0.1667, 0.4021], ["Si", 0.3333, 0.5, 0.4021], ["Si", 0.5, 0.8333, 0.4021], ["Si", 0.5, 0.3333, 0.4021], ["Si", 0.6667, 0.6667, 0.4021], ["Si", 0.8333, 0.0, 0.4021], ["Si", 0.6667, 0.1667, 0.4021], ["Si", 0.8333, 0.5, 0.4021], ["Si", 0.0, 0.8333, 0.4021], ["Si", 0.0, 0.3333, 0.4021], ["C", 1.0, 0.5, 0.3894], ["C", 0.1667, 0.8333, 0.3894], ["C", 0.0, 0.0, 0.3894], ["C", 0.1667, 0.3333, 0.3894], ["C", 0.3333, 0.6667, 0.3894], ["C", 0.3333, 0.1667, 0.3894], ["C", 0.5, 0.5, 0.3894], ["C", 0.6667, 0.8333, 0.3894], ["C", 0.5, 1.0, 0.3894], ["C", 0.6667, 0.3333, 0.3894], ["C", 0.8333, 0.6667, 0.3894], ["C", 0.8333, 0.1667, 0.3894], ["Si", 1.0, 0.5, 0.3511], ["Si", 0.1667, 0.8333, 0.3511], ["Si", 0.0, 0.0, 0.3511], ["Si", 0.1667, 0.3333, 0.3511], ["Si", 0.3333, 0.6667, 0.3511], ["Si", 0.3333, 0.1667, 0.3511], ["Si", 0.5, 0.5, 0.3511], ["Si", 0.6667, 0.8333, 0.3511], ["Si", 0.5, 1.0, 0.3511], ["Si", 0.6667, 0.3333, 0.3511], ["Si", 0.8333, 0.6667, 0.3511], ["Si", 0.8333, 0.1667, 0.3511], ["C", 0.1667, 0.6667, 0.3383], ["C", 0.3333, 0.0, 0.3383], ["C", 0.1667, 0.1667, 0.3383], ["C", 0.3333, 0.5, 0.3383], ["C", 0.5, 0.8333, 0.3383], ["C", 0.5, 0.3333, 0.3383], ["C", 0.6667, 0.6667, 0.3383], ["C", 0.8333, 0.0, 0.3383], ["C", 0.6667, 0.1667, 0.3383], ["C", 0.8333, 0.5, 0.3383], ["C", 0.0, 0.8333, 0.3383], ["C", 0.0, 0.3333, 0.3383], ["H", 0.1667, 0.6667, 0.3166], ["H", 0.3333, 0.0, 0.3166], ["H", 0.1667, 0.1667, 0.3166], ["H", 0.3333, 0.5, 0.3166], ["H", 0.5, 0.8333, 0.3166], ["H", 0.5, 0.3333, 0.3166], ["H", 0.6667, 0.6667, 0.3166], ["H", 0.8333, 0.0, 0.3166], ["H", 0.6667, 0.1667, 0.3166], ["H", 0.8333, 0.5, 0.3166], ["H", 0.0, 0.8333, 0.3166], ["H", 0.0, 0.3333, 0.3166], ["Si", 0.0033, 0.507, 0.9987], ["Si", 0.1698, 0.8359, 0.0013], ["Si", 0.9938, 0.9926, 0.9973], ["Si", 0.1632, 0.331, 0.9975], ["Si", 0.3326, 0.6656, 0.0012], ["Si", 0.3315, 0.1641, 0.9986], ["Si", 0.5001, 0.4938, 0.9993], ["Si", 0.6638, 0.8303, 0.0068], ["Si", 0.5021, 0.0016, 0.9966], ["Si", 0.6674, 0.3338, 0.9986], ["Si", 0.8319, 0.6638, 0.9996], ["Si", 0.8336, 0.169, 0.9979], ["C", 0.1683, 0.668, 0.0136], ["C", 0.3369, 0.0018, 0.0127], ["C", 0.1615, 0.1625, 0.0111], ["C", 0.3334, 0.4973, 0.0116], ["C", 0.4984, 0.8338, 0.0133], ["C", 0.4994, 0.3304, 0.0125], ["C", 0.6652, 0.6627, 0.0131], ["C", 0.8326, 0.0002, 0.0122], ["C", 0.6668, 0.1662, 0.0114], ["C", 0.8332, 0.4999, 0.0125], ["C", 0.9982, 0.8312, 0.0121], ["C", 0.9997, 0.3353, 0.0114], ["Si", 0.1664, 0.6664, 0.0513], ["Si", 0.3348, 0.0011, 0.0506], ["Si", 0.1655, 0.1656, 0.0499], ["Si", 0.3327, 0.4985, 0.0504], ["Si", 0.4993, 0.8342, 0.0517], ["Si", 0.4996, 0.3322, 0.0506], ["Si", 0.6663, 0.6652, 0.0517], ["Si", 0.8343, 0.0013, 0.0511], ["Si", 0.6664, 0.1668, 0.05], ["Si", 0.8335, 0.4997, 0.0506], ["Si", 0.0, 0.8333, 0.0506], ["Si", 0.9998, 0.3338, 0.05], ["C", 0.1667, 0.5, 0.0636], ["C", 0.3333, 0.8333, 0.0636], ["C", 0.1667, 1.0, 0.0636], ["C", 0.3333, 0.3333, 0.0636], ["C", 0.5, 0.6667, 0.0636], ["C", 0.5, 0.1667, 0.0636], ["C", 0.6667, 0.5, 0.0636], ["C", 0.8333, 0.8333, 0.0636], ["C", 0.6667, 1.0, 0.0636], ["C", 0.8333, 0.3333, 0.0636], ["C", 0.0, 0.6667, 0.0636], ["C", 0.0, 0.1667, 0.0636], ["Si", 0.1667, 0.5, 0.102], ["Si", 0.3333, 0.8333, 0.102], ["Si", 0.1667, 1.0, 0.102], ["Si", 0.3333, 0.3333, 0.102], ["Si", 0.5, 0.6667, 0.102], ["Si", 0.5, 0.1667, 0.102], ["Si", 0.6667, 0.5, 0.102], ["Si", 0.8333, 0.8333, 0.102], ["Si", 0.6667, 1.0, 0.102], ["Si", 0.8333, 0.3333, 0.102], ["Si", 0.0, 0.6667, 0.102], ["Si", 0.0, 0.1667, 0.102], ["C", 0.1667, 0.6667, 0.1148], ["C", 0.3333, 0.0, 0.1148], ["C", 0.1667, 0.1667, 0.1148], ["C", 0.3333, 0.5, 0.1148], ["C", 0.5, 0.8333, 0.1148], ["C", 0.5, 0.3333, 0.1148], ["C", 0.6667, 0.6667, 0.1148], ["C", 0.8333, 0.0, 0.1148], ["C", 0.6667, 0.1667, 0.1148], ["C", 0.8333, 0.5, 0.1148], ["C", 0.0, 0.8333, 0.1148], ["C", 0.0, 0.3333, 0.1148], ["Si", 0.1667, 0.6667, 0.153], ["Si", 0.3333, 0.0, 0.153], ["Si", 0.1667, 0.1667, 0.153], ["Si", 0.3333, 0.5, 0.153], ["Si", 0.5, 0.8333, 0.153], ["Si", 0.5, 0.3333, 0.153], ["Si", 0.6667, 0.6667, 0.153], ["Si", 0.8333, 0.0, 0.153], ["Si", 0.6667, 0.1667, 0.153], ["Si", 0.8333, 0.5, 0.153], ["Si", 0.0, 0.8333, 0.153], ["Si", 0.0, 0.3333, 0.153], ["C", 1.0, 0.5, 0.1656], ["C", 0.1667, 0.8333, 0.1656], ["C", 0.0, 0.0, 0.1656], ["C", 0.1667, 0.3333, 0.1656], ["C", 0.3333, 0.6667, 0.1656], ["C", 0.3333, 0.1667, 0.1656], ["C", 0.5, 0.5, 0.1656], ["C", 0.6667, 0.8333, 0.1656], ["C", 0.5, 1.0, 0.1656], ["C", 0.6667, 0.3333, 0.1656], ["C", 0.8333, 0.6667, 0.1656], ["C", 0.8333, 0.1667, 0.1656], ["Si", 1.0, 0.5, 0.204], ["Si", 0.1667, 0.8333, 0.204], ["Si", 0.0, 0.0, 0.204], ["Si", 0.1667, 0.3333, 0.204], ["Si", 0.3333, 0.6667, 0.204], ["Si", 0.3333, 0.1667, 0.204], ["Si", 0.5, 0.5, 0.204], ["Si", 0.6667, 0.8333, 0.204], ["Si", 0.5, 1.0, 0.204], ["Si", 0.6667, 0.3333, 0.204], ["Si", 0.8333, 0.6667, 0.204], ["Si", 0.8333, 0.1667, 0.204], ["C", 0.1667, 0.6667, 0.2168], ["C", 0.3333, 0.0, 0.2168], ["C", 0.1667, 0.1667, 0.2168], ["C", 0.3333, 0.5, 0.2168], ["C", 0.5, 0.8333, 0.2168], ["C", 0.5, 0.3333, 0.2168], ["C", 0.6667, 0.6667, 0.2168], ["C", 0.8333, 0.0, 0.2168], ["C", 0.6667, 0.1667, 0.2168], ["C", 0.8333, 0.5, 0.2168], ["C", 0.0, 0.8333, 0.2168], ["C", 0.0, 0.3333, 0.2168], ["H", 0.1667, 0.6667, 0.2384], ["H", 0.3333, 0.0, 0.2384], ["H", 0.1667, 0.1667, 0.2384], ["H", 0.3333, 0.5, 0.2384], ["H", 0.5, 0.8333, 0.2384], ["H", 0.5, 0.3333, 0.2384], ["H", 0.6667, 0.6667, 0.2384], ["H", 0.8333, 0.0, 0.2384], ["H", 0.6667, 0.1667, 0.2384], ["H", 0.8333, 0.5, 0.2384], ["H", 0.0, 0.8333, 0.2384], ["H", 0.0, 0.3333, 0.2384], ["O", 0.0121, 0.5309, 0.9663], ["Sr", 0.6598, 0.1842, 0.8512], ["Sr", 0.4056, 0.2808, 0.7137], ["O", 0.1663, 0.3352, 0.9647], ["Sr", 0.217, 0.4554, 0.7948], ["O", 0.8881, 0.4081, 0.7183], ["Al", 0.6459, 0.4763, 0.8263], ["N", 0.1257, 0.6621, 0.6392], ["O", 0.8337, 0.1792, 0.5897], ["O", 0.0712, 0.8099, 0.7301], ["N", 0.7467, 0.6183, 0.853], ["O", 0.5492, 0.4899, 0.6884], ["O", 0.3791, 0.0759, 0.7695], ["Al", 0.6463, 0.4962, 0.6579], ["Sr", 0.5428, 0.5615, 0.8848], ["O", 0.4554, 0.7077, 0.8649], ["O", 0.6675, 0.36, 0.5877], ["O", 0.5326, 0.9427, 0.831], ["Al", 0.2831, 0.8933, 0.8946], ["N", 0.8281, 0.1567, 0.7528], ["O", 0.0078, 0.041, 0.6547], ["Sr", 0.1084, 0.5263, 0.6867], ["N", 0.9, 0.4493, 0.8583], ["Al", 0.3252, 0.8259, 0.9532], ["N", 0.1433, 0.455, 0.7448], ["N", 0.3291, 0.685, 0.5891], ["O", 0.0057, 0.2118, 0.7026], ["O", 0.8008, 0.6527, 0.5885], ["Sr", 0.9696, 0.7843, 0.6272], ["Sr", 0.9862, 0.9506, 0.7011], ["O", 0.8245, 0.1611, 0.6552], ["O", 0.2187, 0.3357, 0.8421], ["Al", 0.7965, 0.5159, 0.8773], ["O", 0.7434, 0.8234, 0.7135], ["N", 0.7458, 0.4996, 0.913], ["O", 0.7202, 0.3794, 0.6546], ["O", 0.1559, 0.8253, 0.5882], ["Sr", 0.0142, 0.1155, 0.8345], ["O", 0.3594, 0.7119, 0.6952], ["Al", 0.6216, 0.5009, 0.5975], ["O", 0.0917, 0.5941, 0.8098], ["N", 0.498, 0.9834, 0.9621], ["Al", 0.6722, 0.5622, 0.9431], ["O", 0.9131, 0.2772, 0.8113], ["Sr", 0.8633, 0.3585, 0.9378], ["O", 0.6227, 0.6834, 0.9272], ["Sr", 0.7022, 0.2141, 0.6899], ["O", 0.8333, 0.1618, 0.965], ["O", 0.3377, 0.6814, 0.9682], ["Sr", 0.6496, 0.2362, 0.7665], ["Sr", 0.5286, 0.1987, 0.6234], ["Sr", 0.697, 0.9223, 0.9453], ["Sr", 0.3499, 0.5201, 0.9377], ["Sr", 0.3464, 0.8648, 0.6621], ["N", 0.477, 0.0205, 0.8864], ["Sr", 0.3385, 0.8773, 0.8003], ["O", 0.0986, 0.1951, 0.7856], ["Sr", 0.6315, 0.7667, 0.8248], ["O", 0.3484, 0.1674, 0.5888], ["Sr", 0.7773, 0.6093, 0.7164], ["O", 0.8152, 0.6598, 0.9666], ["O", 0.4295, 0.796, 0.7638], ["O", 0.507, 0.9998, 0.5886], ["Al", 0.9124, 0.4429, 0.8196], ["Sr", 0.6903, 0.8841, 0.7562], ["O", 0.1814, 0.35, 0.5894], ["N", 0.5233, 0.4537, 0.6285], ["Sr", 0.0037, 0.583, 0.7584], ["Al", 0.9933, 0.1927, 0.6672], ["Sr", 0.5955, 0.7402, 0.6761], ["Al", 0.4455, 0.8678, 0.8623], ["Sr", 0.0074, 0.7512, 0.9342], ["O", 0.7881, 0.6831, 0.6608], ["O", 0.2473, 0.7906, 0.8627], ["Al", 0.9142, 0.1608, 0.7845], ["O", 0.1249, 0.3518, 0.6514], ["N", 0.7681, 0.4534, 0.7996], ["Al", 0.6762, 0.5374, 0.777], ["O", 0.5278, 0.8404, 0.6354], ["O", 0.9682, 0.9712, 0.9646], ["Sr", 0.0326, 0.936, 0.7753], ["O", 0.5169, 0.4935, 0.9664], ["O", 0.146, 0.9868, 0.8212], ["N", 0.5383, 0.5253, 0.8011], ["O", 0.2516, 0.7661, 0.9206], ["Sr", 0.3314, 0.5258, 0.6262], ["O", 0.3299, 0.1619, 0.9659], ["O", 0.1813, 0.8395, 0.9684], ["Sr", 0.8051, 0.9929, 0.6208], ["Sr", 0.0259, 0.7545, 0.8419], ["Sr", 0.4995, 0.187, 0.933], ["Al", 0.4961, 0.8379, 0.601], ["Sr", 0.1534, 0.1449, 0.936], ["O", 0.8124, 0.7061, 0.7649], ["Sr", 0.9119, 0.3776, 0.6256], ["O", 0.9963, 0.9959, 0.5905], ["O", 0.5249, 0.3019, 0.8408], ["Sr", 0.3325, 0.9109, 0.73], ["Sr", 0.1902, 0.1848, 0.6197], ["Sr", 0.3146, 0.1862, 0.8692], ["Sr", 0.3902, 0.6018, 0.7348], ["Al", 0.1637, 0.6771, 0.6035], ["O", 0.015, 0.5258, 0.5865], ["O", 0.6728, 0.3422, 0.9657], ["N", 0.4266, 0.092, 0.6897], ["O", 0.6012, 0.4224, 0.7475], ["Al", 0.973, 0.3003, 0.7319], ["O", 0.6439, 0.8266, 0.5867], ["O", 0.8325, 0.9788, 0.7989], ["Sr", 0.1833, 0.5269, 0.8623], ["O", 0.1637, 0.9617, 0.8998], ["O", 0.3447, 0.3363, 0.9066], ["Sr", 0.3468, 0.2376, 0.801]]}, "structure_after_r2scan": {"lattice_angstrom": [[9.228, 5.328, 0.0], [-9.228, 5.328, 0.0], [0.0, 0.0, 49.37]], "sites_fractional": [["Si", 0.0031, 0.5028, 0.555], ["Si", 0.1656, 0.8326, 0.5555], ["Si", 0.9998, 0.9995, 0.5575], ["Si", 0.1675, 0.3342, 0.557], ["Si", 0.3326, 0.6702, 0.5551], ["Si", 0.3328, 0.1629, 0.5562], ["Si", 0.4976, 0.5, 0.5476], ["Si", 0.6652, 0.8349, 0.554], ["Si", 0.5006, 0.0011, 0.5551], ["Si", 0.6716, 0.3383, 0.5552], ["Si", 0.8328, 0.6659, 0.5553], ["Si", 0.8347, 0.1703, 0.5577], ["C", 0.167, 0.668, 0.5416], ["C", 0.3331, 0.9987, 0.5426], ["C", 0.167, 0.1667, 0.5437], ["C", 0.3318, 0.5013, 0.5423], ["C", 0.5001, 0.8349, 0.5415], ["C", 0.5006, 0.3332, 0.5427], ["C", 0.6671, 0.6676, 0.542], ["C", 0.8343, 0.002, 0.5436], ["C", 0.6674, 0.1698, 0.5434], ["C", 0.8353, 0.5022, 0.5423], ["C", 0.9984, 0.8332, 0.5433], ["C", 0.0011, 0.3342, 0.5433], ["Si", 0.1669, 0.6673, 0.504], ["Si", 0.3326, 0.999, 0.5044], ["Si", 0.1657, 0.1658, 0.5051], ["Si", 0.3321, 0.5, 0.5034], ["Si", 0.4996, 0.8342, 0.5039], ["Si", 0.4997, 0.3325, 0.5035], ["Si", 0.6673, 0.6673, 0.5031], ["Si", 0.834, 0.0014, 0.5049], ["Si", 0.6674, 0.1672, 0.5047], ["Si", 0.8345, 0.5004, 0.5042], ["Si", 0.9999, 0.8332, 0.5047], ["Si", 0.9999, 0.3327, 0.5049], ["C", 0.1667, 0.5, 0.4914], ["C", 0.3333, 0.8333, 0.4914], ["C", 0.1667, 1.0, 0.4914], ["C", 0.3333, 0.3333, 0.4914], ["C", 0.5, 0.6667, 0.4914], ["C", 0.5, 0.1667, 0.4914], ["C", 0.6667, 0.5, 0.4914], ["C", 0.8333, 0.8333, 0.4914], ["C", 0.6667, 1.0, 0.4914], ["C", 0.8333, 0.3333, 0.4914], ["C", 0.0, 0.6667, 0.4914], ["C", 0.0, 0.1667, 0.4914], ["Si", 0.1667, 0.5, 0.4531], ["Si", 0.3333, 0.8333, 0.4531], ["Si", 0.1667, 1.0, 0.4531], ["Si", 0.3333, 0.3333, 0.4531], ["Si", 0.5, 0.6667, 0.4531], ["Si", 0.5, 0.1667, 0.4531], ["Si", 0.6667, 0.5, 0.4531], ["Si", 0.8333, 0.8333, 0.4531], ["Si", 0.6667, 1.0, 0.4531], ["Si", 0.8333, 0.3333, 0.4531], ["Si", 0.0, 0.6667, 0.4531], ["Si", 0.0, 0.1667, 0.4531], ["C", 0.1667, 0.6667, 0.4403], ["C", 0.3333, 0.0, 0.4403], ["C", 0.1667, 0.1667, 0.4403], ["C", 0.3333, 0.5, 0.4403], ["C", 0.5, 0.8333, 0.4403], ["C", 0.5, 0.3333, 0.4403], ["C", 0.6667, 0.6667, 0.4403], ["C", 0.8333, 0.0, 0.4403], ["C", 0.6667, 0.1667, 0.4403], ["C", 0.8333, 0.5, 0.4403], ["C", 0.0, 0.8333, 0.4403], ["C", 0.0, 0.3333, 0.4403], ["Si", 0.1667, 0.6667, 0.4021], ["Si", 0.3333, 0.0, 0.4021], ["Si", 0.1667, 0.1667, 0.4021], ["Si", 0.3333, 0.5, 0.4021], ["Si", 0.5, 0.8333, 0.4021], ["Si", 0.5, 0.3333, 0.4021], ["Si", 0.6667, 0.6667, 0.4021], ["Si", 0.8333, 0.0, 0.4021], ["Si", 0.6667, 0.1667, 0.4021], ["Si", 0.8333, 0.5, 0.4021], ["Si", 0.0, 0.8333, 0.4021], ["Si", 0.0, 0.3333, 0.4021], ["C", 1.0, 0.5, 0.3894], ["C", 0.1667, 0.8333, 0.3894], ["C", 0.0, 0.0, 0.3894], ["C", 0.1667, 0.3333, 0.3894], ["C", 0.3333, 0.6667, 0.3894], ["C", 0.3333, 0.1667, 0.3894], ["C", 0.5, 0.5, 0.3894], ["C", 0.6667, 0.8333, 0.3894], ["C", 0.5, 1.0, 0.3894], ["C", 0.6667, 0.3333, 0.3894], ["C", 0.8333, 0.6667, 0.3894], ["C", 0.8333, 0.1667, 0.3894], ["Si", 1.0, 0.5, 0.3511], ["Si", 0.1667, 0.8333, 0.3511], ["Si", 0.0, 0.0, 0.3511], ["Si", 0.1667, 0.3333, 0.3511], ["Si", 0.3333, 0.6667, 0.3511], ["Si", 0.3333, 0.1667, 0.3511], ["Si", 0.5, 0.5, 0.3511], ["Si", 0.6667, 0.8333, 0.3511], ["Si", 0.5, 1.0, 0.3511], ["Si", 0.6667, 0.3333, 0.3511], ["Si", 0.8333, 0.6667, 0.3511], ["Si", 0.8333, 0.1667, 0.3511], ["C", 0.1667, 0.6667, 0.3383], ["C", 0.3333, 0.0, 0.3383], ["C", 0.1667, 0.1667, 0.3383], ["C", 0.3333, 0.5, 0.3383], ["C", 0.5, 0.8333, 0.3383], ["C", 0.5, 0.3333, 0.3383], ["C", 0.6667, 0.6667, 0.3383], ["C", 0.8333, 0.0, 0.3383], ["C", 0.6667, 0.1667, 0.3383], ["C", 0.8333, 0.5, 0.3383], ["C", 0.0, 0.8333, 0.3383], ["C", 0.0, 0.3333, 0.3383], ["H", 0.1667, 0.6667, 0.3166], ["H", 0.3333, 0.0, 0.3166], ["H", 0.1667, 0.1667, 0.3166], ["H", 0.3333, 0.5, 0.3166], ["H", 0.5, 0.8333, 0.3166], ["H", 0.5, 0.3333, 0.3166], ["H", 0.6667, 0.6667, 0.3166], ["H", 0.8333, 0.0, 0.3166], ["H", 0.6667, 0.1667, 0.3166], ["H", 0.8333, 0.5, 0.3166], ["H", 0.0, 0.8333, 0.3166], ["H", 0.0, 0.3333, 0.3166], ["Si", 0.0028, 0.5062, 0.9991], ["Si", 0.1686, 0.8348, 0.0023], ["Si", 0.9977, 0.9926, 0.9974], ["Si", 0.1637, 0.3321, 0.9981], ["Si", 0.3322, 0.6647, 0.0024], ["Si", 0.332, 0.1653, 0.9991], ["Si", 0.499, 0.4934, 0.9992], ["Si", 0.6656, 0.8314, 0.0078], ["Si", 0.5006, 0.001, 0.9977], ["Si", 0.6676, 0.3328, 0.9992], ["Si", 0.8321, 0.6627, 0.9997], ["Si", 0.8316, 0.1662, 0.9971], ["C", 0.1678, 0.6672, 0.0142], ["C", 0.3357, 0.0017, 0.0131], ["C", 0.1625, 0.1635, 0.0113], ["C", 0.3336, 0.497, 0.0121], ["C", 0.5001, 0.8339, 0.0135], ["C", 0.4999, 0.331, 0.0126], ["C", 0.665, 0.6632, 0.0125], ["C", 0.8343, 0.9998, 0.0115], ["C", 0.667, 0.1651, 0.0116], ["C", 0.833, 0.4995, 0.0127], ["C", 0.9975, 0.83, 0.0124], ["C", 0.9982, 0.3334, 0.0111], ["Si", 0.166, 0.6659, 0.0515], ["Si", 0.3347, 0.0014, 0.0508], ["Si", 0.1657, 0.1656, 0.0499], ["Si", 0.3327, 0.4981, 0.0506], ["Si", 0.4997, 0.8341, 0.0519], ["Si", 0.4995, 0.3323, 0.0506], ["Si", 0.6661, 0.6649, 0.0517], ["Si", 0.8345, 0.0013, 0.0511], ["Si", 0.6665, 0.1667, 0.05], ["Si", 0.8337, 0.4997, 0.0506], ["Si", 0.9999, 0.8328, 0.0507], ["Si", 0.999, 0.3334, 0.0499], ["C", 0.1667, 0.5, 0.0636], ["C", 0.3333, 0.8333, 0.0636], ["C", 0.1667, 1.0, 0.0636], ["C", 0.3333, 0.3333, 0.0636], ["C", 0.5, 0.6667, 0.0636], ["C", 0.5, 0.1667, 0.0636], ["C", 0.6667, 0.5, 0.0636], ["C", 0.8333, 0.8333, 0.0636], ["C", 0.6667, 1.0, 0.0636], ["C", 0.8333, 0.3333, 0.0636], ["C", 0.0, 0.6667, 0.0636], ["C", 0.0, 0.1667, 0.0636], ["Si", 0.1667, 0.5, 0.102], ["Si", 0.3333, 0.8333, 0.102], ["Si", 0.1667, 1.0, 0.102], ["Si", 0.3333, 0.3333, 0.102], ["Si", 0.5, 0.6667, 0.102], ["Si", 0.5, 0.1667, 0.102], ["Si", 0.6667, 0.5, 0.102], ["Si", 0.8333, 0.8333, 0.102], ["Si", 0.6667, 1.0, 0.102], ["Si", 0.8333, 0.3333, 0.102], ["Si", 0.0, 0.6667, 0.102], ["Si", 0.0, 0.1667, 0.102], ["C", 0.1667, 0.6667, 0.1148], ["C", 0.3333, 0.0, 0.1148], ["C", 0.1667, 0.1667, 0.1148], ["C", 0.3333, 0.5, 0.1148], ["C", 0.5, 0.8333, 0.1148], ["C", 0.5, 0.3333, 0.1148], ["C", 0.6667, 0.6667, 0.1148], ["C", 0.8333, 0.0, 0.1148], ["C", 0.6667, 0.1667, 0.1148], ["C", 0.8333, 0.5, 0.1148], ["C", 0.0, 0.8333, 0.1148], ["C", 0.0, 0.3333, 0.1148], ["Si", 0.1667, 0.6667, 0.153], ["Si", 0.3333, 0.0, 0.153], ["Si", 0.1667, 0.1667, 0.153], ["Si", 0.3333, 0.5, 0.153], ["Si", 0.5, 0.8333, 0.153], ["Si", 0.5, 0.3333, 0.153], ["Si", 0.6667, 0.6667, 0.153], ["Si", 0.8333, 0.0, 0.153], ["Si", 0.6667, 0.1667, 0.153], ["Si", 0.8333, 0.5, 0.153], ["Si", 0.0, 0.8333, 0.153], ["Si", 0.0, 0.3333, 0.153], ["C", 1.0, 0.5, 0.1656], ["C", 0.1667, 0.8333, 0.1656], ["C", 0.0, 0.0, 0.1656], ["C", 0.1667, 0.3333, 0.1656], ["C", 0.3333, 0.6667, 0.1656], ["C", 0.3333, 0.1667, 0.1656], ["C", 0.5, 0.5, 0.1656], ["C", 0.6667, 0.8333, 0.1656], ["C", 0.5, 1.0, 0.1656], ["C", 0.6667, 0.3333, 0.1656], ["C", 0.8333, 0.6667, 0.1656], ["C", 0.8333, 0.1667, 0.1656], ["Si", 1.0, 0.5, 0.204], ["Si", 0.1667, 0.8333, 0.204], ["Si", 0.0, 0.0, 0.204], ["Si", 0.1667, 0.3333, 0.204], ["Si", 0.3333, 0.6667, 0.204], ["Si", 0.3333, 0.1667, 0.204], ["Si", 0.5, 0.5, 0.204], ["Si", 0.6667, 0.8333, 0.204], ["Si", 0.5, 1.0, 0.204], ["Si", 0.6667, 0.3333, 0.204], ["Si", 0.8333, 0.6667, 0.204], ["Si", 0.8333, 0.1667, 0.204], ["C", 0.1667, 0.6667, 0.2168], ["C", 0.3333, 0.0, 0.2168], ["C", 0.1667, 0.1667, 0.2168], ["C", 0.3333, 0.5, 0.2168], ["C", 0.5, 0.8333, 0.2168], ["C", 0.5, 0.3333, 0.2168], ["C", 0.6667, 0.6667, 0.2168], ["C", 0.8333, 0.0, 0.2168], ["C", 0.6667, 0.1667, 0.2168], ["C", 0.8333, 0.5, 0.2168], ["C", 0.0, 0.8333, 0.2168], ["C", 0.0, 0.3333, 0.2168], ["H", 0.1667, 0.6667, 0.2384], ["H", 0.3333, 0.0, 0.2384], ["H", 0.1667, 0.1667, 0.2384], ["H", 0.3333, 0.5, 0.2384], ["H", 0.5, 0.8333, 0.2384], ["H", 0.5, 0.3333, 0.2384], ["H", 0.6667, 0.6667, 0.2384], ["H", 0.8333, 0.0, 0.2384], ["H", 0.6667, 0.1667, 0.2384], ["H", 0.8333, 0.5, 0.2384], ["H", 0.0, 0.8333, 0.2384], ["H", 0.0, 0.3333, 0.2384], ["O", 0.0128, 0.5324, 0.9668], ["Sr", 0.6603, 0.1485, 0.8535], ["Sr", 0.4244, 0.2695, 0.7175], ["O", 0.1686, 0.3402, 0.9653], ["Sr", 0.2214, 0.4149, 0.7965], ["O", 0.9284, 0.3929, 0.7124], ["Al", 0.6348, 0.4412, 0.8261], ["N", 0.1434, 0.6572, 0.6405], ["O", 0.8337, 0.1764, 0.5905], ["O", 0.0657, 0.7652, 0.736], ["N", 0.7352, 0.5849, 0.8527], ["O", 0.5671, 0.4836, 0.6893], ["O", 0.3832, 0.0358, 0.7729], ["Al", 0.632, 0.4687, 0.6569], ["Sr", 0.559, 0.5872, 0.884], ["O", 0.4285, 0.6585, 0.855], ["O", 0.6766, 0.36, 0.5885], ["O", 0.5289, 0.9219, 0.8304], ["Al", 0.3188, 0.8893, 0.8965], ["N", 0.8368, 0.1527, 0.7501], ["O", 0.0184, 0.0255, 0.6541], ["Sr", 0.1441, 0.5171, 0.687], ["N", 0.8865, 0.4119, 0.8606], ["Al", 0.3192, 0.8211, 0.9547], ["N", 0.1607, 0.4288, 0.7462], ["N", 0.3322, 0.6791, 0.5895], ["O", 0.0451, 0.1906, 0.7032], ["O", 0.8057, 0.6545, 0.5887], ["Sr", 0.9894, 0.7968, 0.6265], ["Sr", 0.0541, 0.9579, 0.7005], ["O", 0.8306, 0.1432, 0.6591], ["O", 0.1884, 0.271, 0.8411], ["Al", 0.7763, 0.481, 0.8776], ["O", 0.806, 0.8253, 0.7091], ["N", 0.722, 0.4803, 0.9133], ["O", 0.7035, 0.3502, 0.6534], ["O", 0.1584, 0.8192, 0.5886], ["Sr", 0.9836, 0.0514, 0.8316], ["O", 0.4007, 0.7111, 0.6988], ["Al", 0.6648, 0.5037, 0.6051], ["O", 0.0897, 0.549, 0.8124], ["N", 0.4913, 0.9805, 0.9632], ["Al", 0.6689, 0.5626, 0.9432], ["O", 0.8868, 0.2355, 0.8101], ["Sr", 0.8655, 0.3629, 0.938], ["O", 0.6284, 0.6925, 0.9278], ["Sr", 0.7053, 0.2081, 0.6924], ["O", 0.8262, 0.1539, 0.9641], ["O", 0.3381, 0.6826, 0.9697], ["Sr", 0.6472, 0.193, 0.7744], ["Sr", 0.5234, 0.1774, 0.621], ["Sr", 0.6621, 0.9332, 0.9362], ["Sr", 0.3451, 0.5311, 0.9377], ["Sr", 0.3665, 0.8552, 0.6651], ["N", 0.519, 0.9584, 0.891], ["Sr", 0.3218, 0.8315, 0.8025], ["O", 0.0859, 0.1541, 0.7856], ["Sr", 0.5934, 0.7306, 0.8103], ["O", 0.3486, 0.159, 0.5884], ["Sr", 0.8001, 0.5996, 0.718], ["O", 0.8151, 0.656, 0.9665], ["O", 0.4519, 0.7588, 0.7701], ["O", 0.5076, 0.9918, 0.5886], ["Al", 0.9066, 0.4076, 0.8211], ["Sr", 0.7014, 0.8805, 0.7469], ["O", 0.1847, 0.35, 0.5894], ["N", 0.509, 0.4272, 0.6264], ["Sr", 0.9942, 0.5209, 0.759], ["Al", 0.0029, 0.1739, 0.6685], ["Sr", 0.6329, 0.7442, 0.6749], ["Al", 0.4461, 0.8293, 0.8607], ["Sr", 0.0125, 0.765, 0.9356], ["O", 0.7688, 0.6487, 0.6482], ["O", 0.2596, 0.793, 0.8646], ["Al", 0.9094, 0.1343, 0.7822], ["O", 0.1273, 0.3356, 0.6516], ["N", 0.7755, 0.4407, 0.8009], ["Al", 0.6647, 0.4943, 0.7761], ["O", 0.5377, 0.8361, 0.6355], ["O", 0.9847, 0.9725, 0.9646], ["Sr", 0.9949, 0.877, 0.7744], ["O", 0.5133, 0.4936, 0.966], ["O", 0.1124, 0.9244, 0.8185], ["N", 0.5124, 0.4576, 0.7992], ["O", 0.2492, 0.7552, 0.9224], ["Sr", 0.3338, 0.5215, 0.6266], ["O", 0.3311, 0.1672, 0.9664], ["O", 0.1793, 0.8384, 0.9694], ["Sr", 0.8107, 0.99, 0.6205], ["Sr", 0.0203, 0.7055, 0.8425], ["Sr", 0.4968, 0.1768, 0.9353], ["Al", 0.4993, 0.8321, 0.6013], ["Sr", 0.1567, 0.158, 0.9371], ["O", 0.75, 0.6728, 0.7631], ["Sr", 0.9204, 0.3685, 0.628], ["O", 0.9992, 0.9935, 0.5905], ["O", 0.5243, 0.266, 0.8422], ["Sr", 0.3324, 0.8777, 0.734], ["Sr", 0.1953, 0.1841, 0.6188], ["Sr", 0.3206, 0.2068, 0.8712], ["Sr", 0.4077, 0.5756, 0.7381], ["Al", 0.1682, 0.6719, 0.6042], ["O", 0.0146, 0.5213, 0.5878], ["O", 0.6729, 0.3382, 0.9664], ["N", 0.4086, 0.0597, 0.696], ["O", 0.6376, 0.3828, 0.7466], ["Al", 0.997, 0.28, 0.7297], ["O", 0.6468, 0.8222, 0.5868], ["O", 0.8129, 0.9477, 0.7931], ["Sr", 0.1794, 0.4648, 0.865], ["O", 0.2514, 0.009, 0.9052], ["O", 0.2937, 0.3711, 0.9], ["Sr", 0.3223, 0.1757, 0.8028]]}, "definitions": "The barrier for holes is the channel's valence edge less the insulator's, and that for electrons is the insulator's conduction edge less the channel's. By our own rule, the glass's valence edge passes over one filled level for every 20 anions, which in oxides usually puts it 0.2 to 0.7 eV under the highest, and with nitrogen can put it further. Its conduction edge passes over up to as many empty levels that are spread over fewer than ten atoms.", "run_times": ["r²SCAN and HSE06 on the channel's crystal (8 atoms): 8 s on 16 vCPUs (Intel Xeon).", "melt, quench and vibrations of the glass with PET-MAD, 6 runs (110 atoms): 1,817 to 2,753 s each on 4 vCPUs (AMD EPYC).", "r²SCAN relaxation of the glass in the DFT code, 6 runs (110 atoms): 222 to 830 s each on 16 vCPUs (AMD EPYC, Intel Xeon).", "levels of the glass in the DFT code, once with HSE06 and twice with dielectric-dependent PBE0, 6 runs (110 atoms): 253 to 592 s each on 16 vCPUs (AMD EPYC, Intel Xeon).", "melt and quench of the insulator on the channel with PET-MAD, 10 runs (281 atoms): 626 to 1,170 s each on 16 vCPUs (AMD EPYC, Intel Xeon).", "r²SCAN relaxation of the stack in the DFT code, 10 runs (377 atoms): 323 to 743 s each on 16 vCPUs (AMD EPYC, Intel Xeon)."]}